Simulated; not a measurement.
{"formula": "RhSbTe", "space_group": "Pca2_1", "property": "elastic stiffness", "method": {"name": "r²SCAN, from the stresses under strains of about 1% with the atoms relaxed, at 0 K", "program": "dft", "known_error": "In our tests of r²SCAN on semiconductors and insulators without moments, the bulk modulus was typically 6% from the measured one (167 crystals), and the shear modulus 4%, mostly too high (57). The strained cells have tetrahedra with Blöchl's correction."}, "notes": ["The constants are the independent ones, in Voigt's notation, with x along a and y in the plane of a and b.", "The first three moduli are a polycrystal's, as Hill's means of Reuss's and Voigt's bounds, and they give the sound speeds and the Debye temperature. The hydrostatic bulk modulus is a single crystal's, in the limit of zero pressure. The minimum conductivity is Cahill's estimate of what vibrations alone would carry in the same solid fully disordered, at high temperature, and isn't the crystal's.", "An elastically stable crystal can still have unstable vibrations.", "The values leave out spin–orbit coupling."], "caution": "The crystal's structure or ground state is in some doubt; see the notes after the results.", "values": {"bulk_modulus_GPa": 113, "shear_modulus_GPa": 72.1, "young_modulus_GPa": 178, "poisson_ratio": 0.24, "elastically_stable": true, "elastic_constants_GPa": {"C11": 236, "C12": 51.5, "C13": 52.0, "C22": 233, "C23": 50.5, "C33": 237, "C44": 60.9, "C55": 61.8, "C66": 60.9}, "density_g_per_cm3": 8.72, "hydrostatic_bulk_modulus_GPa": 113, "bulk_modulus_bounds_GPa": [113, 113], "shear_modulus_bounds_GPa": [70.6, 73.5], "universal_anisotropy_index": 0.2, "bulk_over_shear_modulus": 1.56, "young_moduli_along_x_y_z_GPa": [217, 215, 219], "linear_compressibilities_along_x_y_z_per_TPa": [2.94, 3.01, 2.93], "longitudinal_sound_speed_km_per_s": 4.89, "transverse_sound_speed_km_per_s": 2.87, "mean_sound_speed_km_per_s": 3.19, "debye_temperature_K": 337, "minimum_lattice_thermal_conductivity_W_per_m_K": 0.75}, "measured": ["Measured on RhSbTe (pyrite type): density 8.96 g/cm³ (298 K, X-ray density)."], "structure": {"cell": {"a": 6.448, "b": 6.459, "c": 6.443}, "sites": [["Rh", "4a", 0.0033, 0.2466, 0], ["Sb", "4a", 0.1278, 0.1199, 0.371], ["Te", "4a", 0.1249, 0.6271, 0.1235]], "relaxed_in": "r²SCAN", "starting_structure": "a calculated one from the Alexandria database"}, "ground_state": {"method": "r²SCAN", "program": "dft", "energy_above_hull_meV_per_atom": 0, "magnetic_order": "none"}, "notes_on_the_results": {"notes": ["The remaining notes are on the crystal's structure and ground state.", "Without spin–orbit coupling, a narrow gap in r²SCAN of a compound of Sb, Te, Hg or Tl can be too wide as well as too narrow."]}, "run_times": {"this_property": ["r²SCAN relaxation in a fixed cell for the elastic constants, 6 runs (12 atoms, 11×11×11 k-mesh, 4 steps): 74 to 90 s each on 16 vCPUs (AMD EPYC), summing to 8.0 min."]}}